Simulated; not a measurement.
{"material": "amorphous Al₅₈Si₂₁La₁₂Ba₉ oxide", "family": "silicate glasses and oxynitrides", "design": {"base": "Al", "second": "Ba", "second_percent": 9, "third": "La", "third_percent": 12, "fourth": "Si", "fourth_percent": 21, "nitrogen": 0}, "nominal_atomic_percent": {"Al": 22.66, "Ba": 3.52, "La": 4.69, "O": 60.94, "Si": 8.2}, "method": "One cell of this glass, which learned potentials quenched from the melt and DFT then relaxed. One cell's values scatter about the glass's. Springs kept the hot anions from pairing. So fast a quench leaves more disorder than a real glass has, and the composition may really crystallise or unmix. VASP then calculated the cells in r²SCAN+rVV10 at one k-point, without spin. A cell counts as relaxed if no force is over 0.15 eV/Å. A learned potential proposes how the ions follow a strain or a field, and directions in which it slides are pinned. That can leave one cell's modulus a fifth too high. The moduli are Voigt's averages, an upper bound. Neighbours are counted within 1.32 times the cation's usual distance to its three nearest anions, and their means are over the cations. The mean bond length averages each kind of bond's median. The formation energy is from the elements' crystals and molecules, whose runs had their own cutoff and k-meshes, with no correction. The electrons' responses are plain r²SCAN's. The spectrum is of independent electrons on a finer mesh, with the empty bands raised by HSE06's shift. Tauc's line is fitted where α is 30,000 to 200,000 per cm, and no gap is given where it ends well below the cells' lowest transitions. The index is at 633 nm, from ε∞ in a finite field, with that spectrum's dispersion.", "check_against_measurements": {"summary": "Against measurements on dense films and bulk glasses of oxides and oxynitrides, this method's mean error, and its root-mean-square error in a change, were: density 1% low and 5% (45 cases); Young's modulus 18% low and 21% (29 cases); index 1% high and 3% (34 cases); dielectric constant κ 3% low and 37% (76 cases); Tauc gap 13% low and 23% (31 cases, and 1 with no value). Over amorphous materials of all sorts, they were 1% high and 2% for 50 bond lengths, and 1% high and 13% for 53 coordination numbers. No formation energy or thermal conductivity was compared.", "properties": {"density": {"bar": "met", "least_change_taken_as_resolved": "12%"}, "Young's modulus": {"bar": "missed, with an error in a change of 21% (23% among films), against a bar of 11% and 64% for predicting no change", "least_change_taken_as_resolved": "26%"}, "refractive index": {"bar": "missed, with an error in a change of 4.1% among films, against a bar of 3.5% and 19% for predicting no change", "least_change_taken_as_resolved": "7%"}, "dielectric constant κ": {"bar": "missed, with an error in a change of 37% (45% among films), against a bar of 15% and 90% for predicting no change", "least_change_taken_as_resolved": "57%"}, "Tauc gap": {"bar": "missed, with an error in a change of 23%, against a bar of 9% and 39% for predicting no change", "least_change_taken_as_resolved": "26%"}, "mean bond length": {"bar": "missed, with an error in a change of 2.7% among films, against a bar of 2% and 22% for predicting no change", "least_change_taken_as_resolved": "4%"}, "mean coordination number": {"bar": "missed, with an error in a change of 13% (15% among films), against a bar of 10% and 69% for predicting no change", "least_change_taken_as_resolved": "17%"}}}, "atoms_in_the_cell": {"Al": 23, "Ba": 3, "La": 5, "O": 61, "Si": 8}, "density_g_per_cm3": 3.849, "youngs_modulus_gpa": 116.843, "mean_coordination": 5.205, "mean_bond_length_angstrom": 2.072, "formation_energy_ev_per_atom": -3.299, "static_dielectric_constant": 10.916, "refractive_index": 1.712, "tauc_gap_ev": 6.308, "bulk_modulus_gpa": 92.625, "shear_modulus_gpa": 45.296, "electronic_dielectric_constant": 2.887, "hse06_gap_between_levels_at_gamma_ev": 5.402, "failures": [], "structure_from_the_learned_potential": {"cubic_cell_side_angstrom": 10.825, "positions_angstrom": {"Al": [[1.194, 2.066, 6.723], [10.421, 5.864, 10.502], [8.998, 2.49, 2.549], [4.159, 6.005, 7.195], [4.117, 10.361, 0.162], [2.184, 1.926, 9.351], [10.251, 2.748, 10.243], [6.877, 7.644, 7.871], [1.63, 8.003, 7.018], [9.552, 0.753, 7.882], [6.151, 0.578, 3.349], [9.444, 5.159, 2.186], [6.186, 3.157, 2.496], [9.712, 8.546, 8.704], [2.169, 7.36, 9.725], [3.535, 1.876, 4.167], [2.846, 10.365, 8.236], [5.101, 4.525, 5.264], [3.606, 8.322, 2.381], [10.248, 0.44, 4.784], [8.068, 7.328, 10.669], [2.625, 6.526, 4.322], [7.194, 5.564, 3.658]], "Ba": [[7.741, 0.121, 10.548], [2.727, 4.462, 1.045], [0.934, 0.088, 1.553]], "La": [[9.962, 7.655, 4.815], [7.541, 4.219, 9.614], [5.645, 1.983, 7.145], [0.558, 5.099, 7.457], [4.87, 9.048, 5.699]], "O": [[7.654, 6.063, 7.846], [2.936, 0.233, 9.933], [7.659, 8.402, 1.187], [5.18, 7.43, 7.5], [10.466, 3.787, 2.957], [6.903, 5.183, 5.393], [0.861, 10.311, 4.393], [7.916, 4.072, 2.64], [1.05, 2.294, 10.664], [5.107, 9.089, 10.243], [1.859, 5.037, 3.702], [5.038, 4.494, 7.231], [6.645, 7.299, 3.564], [4.498, 2.854, 5.307], [5.24, 0.841, 0.451], [3.617, 10.782, 4.233], [3.643, 8.05, 4.077], [3.293, 9.788, 1.572], [5.121, 7.653, 1.551], [7.763, 3.564, 7.292], [9.211, 2.495, 0.8], [0.058, 8.301, 2.675], [6.265, 2.241, 9.424], [6.084, 9.766, 2.772], [7.236, 8.752, 6.434], [6.401, 6.673, 10.242], [1.202, 5.884, 9.764], [2.32, 1.342, 5.583], [9.44, 5.46, 6.099], [0.771, 3.421, 5.49], [3.729, 6.762, 10.352], [10.432, 1.179, 6.393], [6.482, 0.167, 5.117], [4.942, 1.845, 3.027], [9.78, 7.44, 10.071], [1.606, 3.192, 8.063], [7.891, 0.412, 7.248], [3.705, 2.753, 9.965], [1.652, 0.819, 7.995], [9.934, 10.224, 8.899], [2.4, 7.006, 2.304], [8.66, 5.696, 0.57], [9.933, 1.235, 3.323], [3.932, 5.864, 5.393], [9.019, 10.027, 5.099], [7.874, 8.466, 9.07], [9.977, 4.401, 9.589], [2.431, 9.51, 6.31], [1.331, 8.163, 0.312], [5.65, 3.454, 0.799], [2.098, 2.539, 3.242], [5.593, 4.583, 3.44], [2.541, 6.518, 7.666], [9.272, 1.949, 9.071], [2.183, 8.75, 8.618], [0.178, 5.933, 1.41], [4.445, 10.751, 7.47], [1.349, 7.143, 5.409], [7.347, 1.667, 2.649], [10.669, 7.889, 7.37], [8.893, 6.201, 3.45]], "Si": [[6.523, 8.288, 2.326], [7.989, 5.008, 6.618], [5.122, 2.298, 10.589], [5.092, 7.532, 10.661], [2.259, 10.611, 5.114], [1.043, 3.662, 3.901], [7.692, 10.259, 5.988], [0.918, 7.422, 1.68]]}}, "structure_relaxed_by_dft": {"cubic_cell_side_angstrom": 10.81, "positions_angstrom": {"Al": [[1.194, 2.055, 6.708], [10.407, 5.846, 10.488], [8.972, 2.49, 2.547], [4.155, 5.996, 7.212], [4.113, 10.341, 0.163], [2.177, 1.91, 9.34], [10.226, 2.739, 10.237], [6.881, 7.635, 7.864], [1.623, 8.006, 7.011], [9.542, 0.756, 7.873], [6.108, 0.585, 3.349], [9.422, 5.156, 2.187], [6.166, 3.166, 2.501], [9.707, 8.545, 8.708], [2.177, 7.332, 9.686], [3.524, 1.886, 4.156], [2.856, 10.346, 8.216], [5.091, 4.534, 5.261], [3.601, 8.309, 2.378], [10.242, 0.439, 4.761], [8.064, 7.314, 10.657], [2.618, 6.521, 4.32], [7.173, 5.572, 3.649]], "Ba": [[7.707, 0.105, 10.49], [2.714, 4.452, 1.026], [0.917, 0.054, 1.51]], "La": [[9.95, 7.655, 4.803], [7.536, 4.2, 9.599], [5.645, 1.975, 7.119], [0.568, 5.084, 7.446], [4.871, 9.01, 5.697]], "O": [[7.648, 6.052, 7.842], [2.936, 0.231, 9.916], [7.658, 8.388, 1.193], [5.183, 7.417, 7.511], [10.438, 3.788, 2.961], [6.886, 5.192, 5.388], [0.87, 10.294, 4.384], [7.895, 4.08, 2.652], [1.037, 2.272, 10.654], [5.102, 9.072, 10.225], [1.847, 5.036, 3.71], [5.031, 4.485, 7.229], [6.62, 7.307, 3.577], [4.494, 2.861, 5.293], [5.23, 0.839, 0.457], [3.639, 10.769, 4.226], [3.624, 8.048, 4.075], [3.284, 9.771, 1.569], [5.114, 7.641, 1.548], [7.763, 3.55, 7.26], [9.16, 2.514, 0.794], [0.077, 8.287, 2.667], [6.25, 2.23, 9.399], [6.059, 9.764, 2.756], [7.245, 8.724, 6.425], [6.402, 6.654, 10.235], [1.201, 5.863, 9.748], [2.327, 1.341, 5.57], [9.435, 5.464, 6.085], [0.764, 3.404, 5.485], [3.732, 6.734, 10.325], [10.418, 1.167, 6.378], [6.465, 0.146, 5.112], [4.912, 1.862, 3.006], [9.772, 7.424, 10.057], [1.595, 3.177, 8.054], [7.885, 0.398, 7.245], [3.692, 2.745, 9.95], [1.654, 0.808, 7.975], [9.922, 10.225, 8.917], [2.411, 6.98, 2.299], [8.654, 5.681, 0.565], [9.925, 1.235, 3.298], [3.922, 5.875, 5.406], [9.011, 10.013, 5.08], [7.866, 8.46, 9.067], [9.969, 4.387, 9.572], [2.44, 9.495, 6.306], [1.343, 8.133, 0.298], [5.653, 3.457, 0.79], [2.086, 2.541, 3.232], [5.571, 4.594, 3.44], [2.537, 6.525, 7.678], [9.247, 1.957, 9.053], [2.181, 8.745, 8.612], [0.181, 5.913, 1.409], [4.458, 10.734, 7.462], [1.346, 7.135, 5.414], [7.322, 1.686, 2.697], [10.65, 7.904, 7.362], [8.87, 6.217, 3.437]], "Si": [[6.512, 8.287, 2.326], [7.982, 5.006, 6.602], [5.113, 2.295, 10.573], [5.089, 7.512, 10.644], [2.274, 10.589, 5.1], [1.031, 3.656, 3.895], [7.686, 10.236, 5.976], [0.931, 7.396, 1.669]]}}, "run_times": ["melt and quench on the learned potential PET-MAD-S 1.6 (with VASP's single points, to correct its pressure), 6 runs (100 to 102 atoms): 5,603 to 6,930 s each on 4 vCPUs (AMD EPYC, Intel Xeon).", "r²SCAN+rVV10 relaxation in VASP, 6 runs (100 to 102 atoms): 343 to 1,553 s each on 16 vCPUs (AMD EPYC, Intel Xeon).", "r²SCAN response to a field in VASP, 4 runs (100 to 102 atoms): 976 to 1,983 s each on 16 vCPUs (AMD EPYC).", "r²SCAN+rVV10 force constants in VASP, 4 runs (100 to 102 atoms): 529 to 798 s each on 16 vCPUs (AMD EPYC, Intel Xeon).", "r²SCAN+rVV10 elastic constants in VASP, 6 runs (100 to 102 atoms): 633 to 1,314 s each on 16 vCPUs (AMD EPYC, Intel Xeon).", "HSE06 levels in VASP, 4 runs (100 to 102 atoms): 142 to 248 s each on 16 vCPUs (AMD EPYC, Intel Xeon).", "r²SCAN optical spectrum in VASP, 4 runs (100 to 102 atoms): 545 to 1,121 s each on 16 vCPUs (AMD EPYC, Intel Xeon)."]}